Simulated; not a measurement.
{"formula": "Sc3US6", "space_group": "P2_1/m", "property": "band gap", "method": {"name": "HSE06, without phonons or spin–orbit coupling", "program": "dft", "known_error": "We have no test on such magnets, and in our tests on four magnetic dioxides of actinides HSE06 missed the measured gap by 0.3 eV on average."}, "notes": ["HSE06's band edges were sought on its k-mesh, at points where the ground state's bands lie at or near their edges, and where its own levels pointed to a narrower gap. So a place that symmetry doesn't fix is usually taken from those bands, and is only rough.", "Spin–orbit coupling, which is left out, splits a partly filled f shell, and may change this gap markedly.", "Coordinates of k are in the reciprocal axes of the conventional cell.", "The remaining notes are on the crystal's structure and ground state.", "A partly filled 5f shell has several states in r²SCAN, and a calculation can end in one that is up to 0.1 eV per atom above the lowest, with another gap and another ranking of the magnetic orders.", "The ground state's moments on uranium are the spins alone, without the orbital moments that spin–orbit coupling brings. The real moments on uranium, and their order, may be quite different, or they may vanish.", "r²SCAN puts the filled 5f levels of uranium too high and the empty ones too low, so the real gap may be much wider than r²SCAN's.", "r²SCAN can choose the wrong magnetic order, or give one to a crystal that really has none."], "values": {"band_gap_eV": 0.46, "gap_type": "direct", "valence_top_at": "near k = (0.33, 0, 0.33)", "conduction_bottom_at": "near k = (0.33, 0, 0.33)", "least_direct_gap_eV": 0.46, "band_gap_with_spin_orbit_eV": null}, "structure": {"cell": {"a": 10.664, "b": 3.774, "c": 10.85, "beta": 109.38}, "sites": [["Sc", "2e", 0.0562, 0.25, 0.1631], ["Sc", "2e", 0.3398, 0.25, 0.9109], ["Sc", "2e", 0.8224, 0.25, 0.5009], ["U", "2e", 0.4478, 0.25, 0.3001], ["S", "2e", 0.0238, 0.25, 0.3865], ["S", "2e", 0.1092, 0.25, 0.9429], ["S", "2e", 0.3784, 0.25, 0.5354], ["S", "2e", 0.5814, 0.25, 0.9118], ["S", "2e", 0.702, 0.25, 0.2507], ["S", "2e", 0.7714, 0.25, 0.7316]], "relaxed_in": "r²SCAN", "starting_structure": "a calculated one from the Alexandria database"}, "ground_state": {"method": "r²SCAN", "program": "dft", "energy_above_hull_meV_per_atom": 18, "band_gap_eV": 0.36, "band_gap_with_spin_orbit_eV": 0.34, "magnetic_order": "antiferromagnetic"}, "notes_on_the_results": {"notes": ["The valence bands are as high at the zone-boundary point k = (0, 0, 0.5), to within 0.01 eV.", "The conduction bands are as low at the zone-boundary point k = (0.5, 0, 0), to within 0.01 eV.", "HSE06 with spin–orbit coupling isn't set up here for magnets. The change that the coupling makes in r²SCAN would leave a gap of 0.44 eV, but what it does to this partly filled shell there needn't hold in HSE06."]}, "run_times": {"this_property": ["HSE06 single point with band energies, 2 runs (20 atoms, 18 k-points, bands at 9 k-points, spin-polarised): 15 to 27 min each on 16 vCPUs (Intel Xeon).", "PBEsol+U single point, 2 runs (20 atoms, 8 k-points, spin-polarised): 25 s to 1.9 min each on 4 vCPUs (Intel Xeon).", "PBEsol+U search for the lowest filling of the orbitals (20 atoms, 8 k-points, spin-polarised, light settings): 5.9 min on 4 vCPUs (Intel Xeon).", "Together these used 12 vCPU-hours."]}}